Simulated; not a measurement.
{"formula": "LaZrCo", "space_group": "P4/nmm", "property": "plasma frequency and Fermi velocity", "method": {"name": "r²SCAN", "program": "The DFT code and BoltzTraP2 26.3.1", "known_error": "In our tests on 28 metals, its plasma frequencies missed the measured ones by 13% in the median and were mostly too high, most of all in the magnets Fe and FeSn, at 1.7 and 2.6 times the measured."}, "notes": ["BoltzTraP2 interpolated the bands from 160 irreducible k-points. The sums over the Fermi surface are at 300 K, without spin–orbit coupling. The plasma frequency is Drude's, unscreened. All electrons are taken to have one mean free path λ, which isn't calculated. Correlations that make electrons heavier are left out.", "The remaining notes are on the crystal's structure and ground state.", "r²SCAN puts the magnetic metals Cr, Fe and Co too low in energy beside many of their compounds, so one that has been made can seem unstable, most of all where that element is among its competing phases."], "structure": {"origin_choice": 2, "cell": {"a": 4.611, "c": 6.271}, "sites": [["La", "2c", 0.25, 0.25, 0.3957], ["Zr", "2a", 0.75, 0.25, 0], ["Co", "2c", 0.25, 0.25, 0.8036]], "relaxed_in": "r²SCAN", "starting_structure": "a guess, made by putting other elements into a known structure and scaling its cell"}, "values": {"plasma_frequency_eV": 4.56, "rms_fermi_velocity_1e5_m_per_s": 4.41, "resistivity_times_mean_free_path_1e-16_ohm_m2": 10.9, "lowest_plasma_frequency_eV": 4.23, "highest_plasma_frequency_eV": 5.14, "resistivity_times_mean_free_path_along_best_axis_1e-16_ohm_m2": 8.91, "resistivity_times_mean_free_path_along_worst_axis_1e-16_ohm_m2": 12.3}, "ground_state": {"method": "r²SCAN", "program": "dft", "energy_above_hull_meV_per_atom": 88, "magnetic_order": "none"}, "notes_on_the_results": {"notes": ["The plasma frequency is 4.23 eV in the ab plane and 5.14 along c, with a root mean square of 4.56. On their own k-mesh, these sums have 0.91 states per eV and atom at the Fermi level.", "The resistivity times λ is 12.3 × 10⁻¹⁶ Ω m² in the ab plane and 8.91 along c, with a harmonic mean of 10.9."]}, "run_times": {"this_property": ["r²SCAN single point with band energies, 2 runs (6 atoms, 360 k-points): 13 s (bands at 63 k-points) and 16 s (bands at 160 k-points) on 4 vCPUs (AMD EPYC).", "r²SCAN single point with band energies (6 atoms, 360 k-points, bands at 320 k-points): 10 s on 16 vCPUs (AMD EPYC).", "BoltzTraP2, band interpolation and Boltzmann transport, 2 runs (6 atoms): 4 s (5 bands, 63 irreducible k-points) and 7 s (6 bands, 160 irreducible k-points) on 4 vCPUs (Intel Xeon).", "Together these used 5.3 vCPU-minutes."]}}